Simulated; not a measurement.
{"formula": "Y2Au2Zn3", "space_group": "C2/m", "property": "plasma frequency and Fermi velocity", "method": {"name": "r²SCAN", "program": "The DFT code and BoltzTraP2 26.3.1", "known_error": "In our tests on 28 metals, its plasma frequencies missed the measured ones by 13% in the median and were mostly too high, most of all in the magnets Fe and FeSn, at 1.7 and 2.6 times the measured."}, "notes": ["BoltzTraP2 interpolated the bands from 3033 irreducible k-points. The sums over the Fermi surface are at 300 K, without spin–orbit coupling. The plasma frequency is Drude's, unscreened. All electrons are taken to have one mean free path λ, which isn't calculated. Correlations that make electrons heavier are left out."], "structure": {"cell": {"a": 9.913, "b": 4.485, "c": 6.551, "beta": 110.11}, "sites": [["Y", "4i", 0.3528, 0, 0.232], ["Au", "4i", 0.3458, 0, 0.7677], ["Zn", "2a", 0, 0, 0], ["Zn", "4i", 0.0988, 0, 0.4206]], "relaxed_in": "r²SCAN", "starting_structure": "a calculated one from the Alexandria database"}, "values": {"plasma_frequency_eV": 4.11, "rms_fermi_velocity_1e5_m_per_s": 5.51, "resistivity_times_mean_free_path_1e-16_ohm_m2": 17.7, "lowest_plasma_frequency_eV": 3.24, "highest_plasma_frequency_eV": 4.87, "resistivity_times_mean_free_path_along_best_axis_1e-16_ohm_m2": 13.5, "resistivity_times_mean_free_path_along_worst_axis_1e-16_ohm_m2": 27.6}, "ground_state": {"method": "r²SCAN", "program": "dft", "energy_above_hull_meV_per_atom": 30, "magnetic_order": "none"}, "notes_on_the_results": {"notes": ["The plasma frequency is 4.87 eV along b, 4.07 at 2° from [101] and 3.24 at 21° from c, with a root mean square of 4.11. On their own k-mesh, these sums have 0.42 states per eV and atom at the Fermi level.", "The resistivity times λ is 13.5 × 10⁻¹⁶ Ω m² along b, 17.0 at 16° from the normal to the bc plane and 27.6 at 16° from c, with a harmonic mean of 17.7."]}, "run_times": {"this_property": ["r²SCAN single point with band energies, 8 runs (7 atoms, 384 k-points): from 8 s (bands at 144 k-points) to 26 s (bands at 1,517 k-points) on 16 vCPUs (AMD EPYC), summing to 2.0 min.", "BoltzTraP2, band interpolation and Boltzmann transport, 4 runs (7 atoms): from 7 s (4 bands, 144 irreducible k-points) to 56 s (5 bands, 3,033 irreducible k-points) on 4 vCPUs (AMD EPYC), summing to 86 s.", "Together these used 38 vCPU-minutes."]}}